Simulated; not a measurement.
{"formula": "Ge2SiO6", "space_group": "C2/c", "property": "Seebeck coefficient against doping and temperature", "of": {"carriers": "holes"}, "method": {"name": "Boltzmann equation at a constant relaxation time, on HSE06's bands with spin–orbit coupling, as our own script fitted them to its levels and r²SCAN's", "program": "The DFT code and BoltzTraP2 26.3.1"}, "notes": ["BoltzTraP2 interpolated the bands from 165 k-points that symmetry leaves distinct, and misses further points near the edges by about 2 meV.", "Each mass is that of one parabolic band with as many holes and the same conductivity or Seebeck coefficient.", "While one sign of carrier conducts, the coefficient depends on how the relaxation time changes with energy, and not on its length. The second set of values has scattering in proportion to the density of states, which in doped crystals missed measurements by more, nearly always falling short, and sometimes had the wrong sign.", "Doping only moves the Fermi level in the static crystal's bands, which is crude at 10²¹ per cm³. Phonon drag and polarons are left out, and whether the crystal can be so doped or so heated isn't calculated.", "The remaining notes are on the crystal's structure and ground state.", "The crystal's structure is within 0.1 Å of space group Ibam.", "The gap in r²SCAN is typically 20 to 30% too narrow, by our tests."], "caution": "Some of these results are doubtful; see the notes after them.", "values": {"net_doping_per_cm3": [1e+18, 1e+19, 1e+20, 1e+21], "seebeck_coefficient_microvolt_per_K": {"300 K": [766, 568, 371, 178], "600 K": [807, 609, 410, 208], "900 K": [825, 627, 428, 226]}, "seebeck_coefficient_with_scattering_by_density_of_states_microvolt_per_K": {"300 K": [752, 554, 360, 195], "600 K": [817, 618, 420, 219], "900 K": [826, 628, 429, 226]}, "seebeck_coefficient_by_axis_microvolt_per_K": {"best conducting": {"300 K": [775, 577, 379, 185], "600 K": [810, 612, 413, 209], "900 K": [822, 624, 425, 222]}, "second": {"300 K": [706, 508, 309, 102], "600 K": [784, 585, 388, 200], "900 K": [859, 661, 464, 275]}, "third": {"300 K": [702, 504, 305, 109], "600 K": [769, 571, 373, 181], "900 K": [855, 657, 460, 275]}}, "conductivity_over_relaxation_time_1e18_per_ohm_m_s": {"300 K": [0.0054, 0.054, 0.54, 5.2], "600 K": [0.0049, 0.049, 0.49, 4.8], "900 K": [0.0043, 0.043, 0.42, 4.1]}, "conductivity_over_relaxation_time_by_axis_1e18_per_ohm_m_s": {"best conducting": {"300 K": [0.014, 0.14, 1.4, 14], "600 K": [0.014, 0.14, 1.4, 13], "900 K": [0.012, 0.12, 1.2, 11]}, "second": {"300 K": [0.00097, 0.0096, 0.094, 0.73], "600 K": [0.00057, 0.0057, 0.056, 0.49], "900 K": [0.00051, 0.0051, 0.051, 0.49]}, "third": {"300 K": [0.00096, 0.0096, 0.093, 0.69], "600 K": [0.00054, 0.0054, 0.053, 0.45], "900 K": [0.00046, 0.0046, 0.046, 0.43]}}, "fermi_level_below_the_valence_band_top_eV": {"300 K": [-0.17, -0.11, -0.05, 0.02], "600 K": [-0.38, -0.26, -0.14, -0.01], "900 K": [-0.61, -0.43, -0.25, -0.06]}, "conductivity_mass_in_electron_masses": {"300 K": [5.2, 5.2, 5.2, 5.4], "600 K": [5.7, 5.7, 5.8, 5.9], "900 K": [6.6, 6.6, 6.6, 6.9]}, "seebeck_mass_in_electron_masses": {"300 K": [8.3, 8.3, 8.3, 7.9], "600 K": [5.7, 5.7, 5.6, 5.2], "900 K": [4.3, 4.3, 4.3, 4.0]}, "highest_power_factor_over_relaxation_time_1e10_W_per_m_K2_s": {"300 K": 17, "600 K": 21, "900 K": 21}, "doping_at_that_power_factor_per_cm3": {"300 K": 1e+21, "600 K": 1e+21, "900 K": 1e+21}, "seebeck_coefficient_at_that_power_factor_microvolt_per_K": {"300 K": 178, "600 K": 208, "900 K": 226}, "gap_of_these_bands_eV": 5.9}, "structure": {"cell": {"a": 10.689, "b": 11.198, "c": 5.162, "beta": 118.77}, "sites": [["Ge", "8f", 0.2495, 0.0839, 0.378], ["Si", "4e", 0, 0.2509, 0.25], ["O", "8f", 0.0983, 0.3329, 0.537], ["O", "8f", 0.0989, 0.169, 0.1604], ["O", "8f", 0.2485, 0.0496, 0.7076]], "relaxed_in": "r²SCAN", "starting_structure": "a calculated one from the Alexandria database"}, "ground_state": {"method": "r²SCAN", "program": "dft", "energy_above_hull_meV_per_atom": 76, "magnetic_order": "none"}, "notes_on_the_results": {"notes": ["The holes are so heavy that they may hop rather than move in bands, which the calculation assumes.", "The bands are r²SCAN's, corrected by a fit to HSE06's own levels at 38 k-points. Near the edges the fit misses a point that is left out of it by about 3 meV, on average.", "The bands have a gap of 5.90 eV, against a gap of 4.66 eV in r²SCAN with spin–orbit coupling.", "Within 0.3 eV of their top, the valence bands have maxima at the zone-boundary point k = (0, 1, 0) (one valley). Here k is in the reciprocal axes of the conventional cell. Valleys with a barrier of under 15 meV between them count as one.", "The values without an axis are for grains of all orientations side by side. In so low a symmetry the axes are the conductivity's principal ones, which are found anew at each doping and temperature. It can conduct under 5% as well along the second and along the third as it does at best, so the coefficient there is of little use.", "The highest power factor is sought among the dopings of 10¹⁷ to 10²¹ per cm³ that give the coefficient the carriers' own sign, and leave the Fermi level within 0.5 eV of the gap. At 300, 600 and 900 K it is still rising at one of those limits."], "on_the_method": {"known_error": "In our only tests with gaps over 1 eV in r²SCAN, on three oxides and TiCoSb, whose gaps reach 2.2 eV, it fell short of all 14 measured coefficients, typically by a third."}}, "run_times": {"this_property": ["r²SCAN+SOC single point with band energies, 6 runs (18 atoms, 45 k-points): from 12 s (bands at 8 k-points) to 45 s (bands at 91 k-points) on 16 vCPUs (AMD EPYC), summing to 2.5 min.", "Gaussian-process model of a hybrid's correction to the bands, 3 runs: 2 s each on 4 vCPUs (Intel Xeon), summing to 6 s.", "HSE06+SOC single point with band energies, 2 runs (18 atoms, 18 k-points, light settings): 2.2 min (bands at 12 k-points) and 4.2 min (bands at 18 k-points) on 16 vCPUs (AMD EPYC).", "BoltzTraP2, band interpolation and Boltzmann transport (18 atoms, 14 bands, 165 irreducible k-points): 9 s on 4 vCPUs (Intel Xeon).", "BoltzTraP2, band interpolation and search for valleys (18 atoms, 14 bands, 165 irreducible k-points): 4 s on 4 vCPUs (Intel Xeon).", "Together these used 2.4 vCPU-hours."]}}